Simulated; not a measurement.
{"step": "CN* → C* + N*", "covered_by": "Al(CH3)*, 6 in the cell, or 6.6 a nm²", "face": "CoAl(110)", "about": "Part of a network of reactions for the thermal atomic layer deposition of CoAl on itself. The slab was cut from the crystal at rev-vdW-DF2's lattice (a = 2.839 Å), and is 6.2 Å thick, with its lowest 50% of atoms held and Al and Co outermost. It's the face that NiAl and RhAl have lowest in rev-vdW-DF2, and its surface energy is 5% above that of CoAl's own lowest, (210), at the middle of the film's range of chemical potentials. In rev-vdW-DF2's tests of this slab with Cl, CO and an adatom, a finer k-mesh than the energies' moved an energy of adsorption by up to 0.02 eV (0.8%), a wider cell (where the site was the same) by 0.006 eV (0.3%), and more held layers by 0.04 eV (1.9%), where the percentages are of those energies' mean size. The clean slab has no moment in rev-vdW-DF2, but r²SCAN+rVV10 has a magnetic state that is 41 meV an atom lower, which isn't used.", "method": "Plane-wave PAW DFT in our DFT code. rev-vdW-DF2 made the structures and vibrations, from starts that learned potentials proposed, and r²SCAN+rVV10, optB88-vdW and RPBE are single points on those structures. optB88-vdW is close kin to rev-vdW-DF2, so their agreement shows little. RPBE has no dispersion, so it binds large fragments too weakly, to the slab and to each other. A star marks what is adsorbed. Energies are electronic, with no zero-point energy unless they say so. PET-MAD ran with D3 dispersion. The slab is Al32Co32, with its lowest 32 atoms held, in a cell of 0.91 nm² by 25 Å, with a dipole correction. Its k-mesh is 2×2 shifted for structures and 3×3 shifted for energies, which are extrapolated from a Gaussian smearing of 0.2 eV. Each energy had a search for lower electronic states. rev-vdW-DF2's also tested for a magnet, and the other methods have spin only where it found one. In a bond or a structure the slab's atoms are marked (s) and the layer's (l), and z is from the slab's highest atom under the layer alone. Atoms count as bonded within 1.22 times the sum of their covalent radii plus 0.1 Å, and hollows of different stacking aren't told apart. Wavenumbers are with the slab held still, so by the reduced mass the stretch of a bond to one of its atoms is too low, by up to about half where that atom is much the lighter. The layer is held still too, so the stretch of a heavy atom's bond to one of its light atoms can be several times too low. The layer's copies are spectators, and whatever the equation names is added to them. Every structure has that same count, which stay whole on the slab but are arranged anew, and its energy is taken against the layer alone, as its own search arranged it, which needn't be the lowest way. What is added can squeeze the spectators into the rest of a small cell, which can cost more than on a wide face at this coverage. Only a metal atom that is added, bare or in a complex, may bond to spectators, and not if one of its ligands is their like. Any other bond to one counts as another species, and so as another step. Whether such a layer would form, or last at a process's temperature, isn't tested here. Each reactant and product is at its lowest found, in a cell of its own with the whole layer.", "the_layer_alone_in_rev-vdW-DF2": {"copies_by_their_bonds": {"Al to 2 Al and 2 Co": 6}, "contacts_of_bonding_length_between_copies": {"Al–Al": 4}}, "search": "The learned potential PET-MAD began 36 scans and 80 guesses with the bonds half made, tried tops in 64 further arrangements of the spectators, and refined the lowest.", "known_errors": ["Against 15 barriers of small molecules on Ru, Rh, Ir and NiAl, derived from measurements (three are those of functionals that match molecular beams, one of them RPBE), the mean absolute error was 0.41 eV (46% of the mean size) in rev-vdW-DF2, 0.50 (55%) in r²SCAN+rVV10, 0.35 (39%) in optB88-vdW and 0.16 (18%) in RPBE. On average rev-vdW-DF2 put the 7 from the gas 0.56 eV (77%) too low, the 5 splittings on the surface 0.29 eV (31%) too low and the 3 recombinations 0.28 eV (22%) too high. In rev-vdW-DF2, 29 differences between them of over 0.2 eV (0.87 on average) were 58% off, and 86% had the right sign. So rev-vdW-DF2 missed our pass mark (0.2 eV and 25%, with differences under 50% off and 85% right in sign). RPBE met it. Trends between faces are barely tested. No measured case had a halogen, a precursor or a large ligand, or was on Mo or a silicide.", "That check is of clean faces. Among spectators only two values were checked, water's binding among O on Ru and CO's barrier to burning among O on Rh (with 0.44 of a layer, against the measured 0.5), and the mean absolute error was 0.18 eV (20% of the mean size) in rev-vdW-DF2, 0.33 (37%) in r²SCAN+rVV10, 0.18 (21%) in optB88-vdW and 0.27 (30%) in RPBE. These are too few for a pass.", "A lower arrangement may exist. A fragment that is no step's reactant has seldom had such a start.", "Of 161 random states and tops on covered faces, a search twice as long from another seed found one lower by over 0.1 eV for 29 (18%), by 1.12 eV at most, and only a higher one for 25. It found one for 1 of the 2 that had none.", "In 14 random cases with no spin in the narrower cells, VASP's r²SCAN+rVV10 gave the saddles' heights over their two ends within 0.008 eV of this program's on average (1.0% of their mean size), and 0.04 eV at worst."], "outcome": "Its barrier is unknown, which doesn't show that the step is slow. The search with the potential found no path from these reactants to these products. That may mean that the layer leaves it no room or reacts with it, or only that the search failed.", "reaction_energy_eV": {"covered": {"rev-vdW-DF2": 0.64, "r²SCAN+rVV10": 0.63, "optB88-vdW": 0.67, "RPBE": 0.89, "range": "0.26 eV, 37% of their mean size (0.04 eV without RPBE)", "signs": "agree"}, "clean": {"rev-vdW-DF2": -0.11, "r²SCAN+rVV10": -0.22, "optB88-vdW": -0.06, "RPBE": 0.34}}, "doubts": ["Some of these results are doubtful; see the notes after them."], "notes_on_the_results": {"doubts": ["CN* had the program's warning on its electronic state: unconfirmed nonmagnetic state."]}, "run_times": ["a search for a fragment's layers with the learned potential PET-MAD (119 atoms): 3,109 s on 16 vCPUs (AMD EPYC).", "anneals by molecular dynamics, and relaxations with a learned potential, and not DFT (94 atoms): 116 s on one shared H100.", "relaxations with a learned potential, and not DFT (94 atoms): 1 s on one shared H100.", "rev-vdW-DF2 relaxation of a slab in our DFT code, 4 runs (94 atoms): 56 to 166 s each on 16 vCPUs (AMD EPYC).", "rev-vdW-DF2 single point on a slab in our DFT code, with a search for lower electronic states (94 atoms): 1,017 s on 16 vCPUs (AMD EPYC).", "a search for a fragment's poses with the learned potential PET-MAD (66 atoms): 172 s on 16 vCPUs (AMD EPYC).", "a search for a step's saddles with the learned potential PET-MAD, 2 runs (66 to 96 atoms): 376 to 1,130 s each on 16 vCPUs (AMD EPYC, Intel Xeon).", "a search for a fragment's poses among spectators with the learned potential PET-MAD (96 atoms): 595 s on 16 vCPUs (AMD EPYC)."]}